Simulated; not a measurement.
{"formula": "Ca2Au8Zn3Ga", "space_group": "C222", "property": "relaxed structure and formation energy", "method": {"name": "r²SCAN", "program": "dft", "known_error": "On alloys and other crystals with few anions or none in our tests, it missed measured formation enthalpies by 0.05 eV per atom and volumes by 1.5% on average. Its competing phases and elements may have used any of our builds. Put on one zero, their energies agreed within 0.13 meV per atom in nine of ten, but about one magnetic run in fifty ended in another state."}, "notes": ["A learned potential took the relaxation's first steps, and DFT finished it. No distortion of lower symmetry was looked for, except any that an order of spins or orbitals brings, so the crystal may be unstable against one.", "The values with spin–orbit coupling rest on a further run, with no atom moved. All the others leave it out.", "The hull is built from a list of measured and predicted phases of these elements, in the same method. Most of those were relaxed by a learned potential and then loosely by DFT, which in a few left the potential's cell as it was.", "In our tests the cohesive energies of 22 transition metals missed by 0.4 eV per atom on average, and a compound carries its elements' errors in proportion.", "The states at the Fermi level are averaged over about 0.1 eV.", "A label such as Au1 counts that element's sites, in the structure's order.", "The formation energy is relative to fcc Ca, fcc Au, hcp Zn and α-Ga.", "Our list of phases has no other structure of this formula, so none was compared."], "structure": {"cell": {"a": 5.316, "b": 9.829, "c": 9.823}, "sites": [["Ca", "4k", 0.25, 0.25, 0.7511], ["Au", "4k", 0.25, 0.25, 0.0501], ["Au", "4k", 0.25, 0.25, 0.4508], ["Au", "8l", 0.2496, 0.4507, 0.2488], ["Zn", "2a", 0, 0, 0], ["Zn", "2b", 0, 0.5, 0], ["Zn", "2c", 0.5, 0, 0.5], ["Ga", "2d", 0, 0, 0.5]], "relaxed_in": "r²SCAN", "before_relaxation": {"source": "a calculated one, made by putting other elements into a structure from the Materials Project or the Crystallography Open Database and relaxing it with the learned potential PET-OMat", "space_group": "C222", "cell": {"a": 5.361, "b": 9.971, "c": 9.932}, "sites": [["Ca", "4k", 0.25, 0.25, 0.7524], ["Au", "4k", 0.25, 0.25, 0.0509], ["Au", "4k", 0.25, 0.25, 0.4507], ["Au", "8l", 0.2493, 0.4507, 0.2491], ["Zn", "2a", 0, 0, 0], ["Zn", "2b", 0, 0.5, 0], ["Zn", "2c", 0.5, 0, 0.5], ["Ga", "2d", 0, 0, 0.5]]}}, "values": {"formation_energy_eV_per_atom": -0.483, "energy_above_hull_meV_per_atom": 18, "cohesive_energy_eV_per_atom": 3.25, "band_gap_eV": 0.0, "states_at_fermi_level_per_eV_per_atom": 0.33, "unenhanced_sommerfeld_coefficient_mJ_per_K2_per_mol_of_atoms": 0.77, "density_g_per_cm3": 12.43, "volume_Å3_per_atom": 18.33, "magnetic_order": "none", "formation_energy_with_spin_orbit_eV_per_atom": -0.49, "band_gap_with_spin_orbit_eV": 0.0, "states_at_fermi_level_with_spin_orbit_per_eV_per_atom": 0.34, "dimensions_of_bonding": 3, "is_polar": false, "nearest_neighbours_Å": {"Zn–Ga": 2.66, "Zn–Zn": 2.66, "Au–Au": 2.77, "Ca–Au": 2.94}, "neighbours": {"Ca": "12 Au at 2.94 to 3.32 Å", "Au1": "4 Au (2 at 2.77 and 2 at 2.83 Å), 4 Zn at 2.84 Å and 3 Ca (1 at 2.94 and 2 at 3.30 Å)", "Au2": "4 Au (2 at 2.80 and 2 at 2.83 Å), 2 Zn at 2.84 Å, 2 Ga at 2.84 Å and 3 Ca (1 at 2.95 and 2 at 3.32 Å)", "Au3": "4 Au (1 at 2.77, 1 at 2.80 and 2 at 2.83 Å), 3 Zn (2 at 2.82 and 1 at 2.84 Å), 1 Ga at 2.85 Å and 3 Ca (1 at 2.94 and 2 at 3.31 Å)", "Zn1 and Zn2": "2 Zn at 2.66 Å and 8 Au at 2.82 to 2.84 Å", "Zn3": "2 Ga at 2.66 Å and 8 Au at 2.84 Å", "Ga": "2 Zn at 2.66 Å and 8 Au (4 at 2.84 and 4 at 2.85 Å)"}, "shortest_distances_of_other_pairs_Å": {"Ca–Zn": 3.71, "Ca–Ga": 3.73}, "lowest_mixture_of_other_formulas": [{"formula": "CaAu4Zn2", "space_group": "I4/mmm", "share_of_atoms": 0.5, "formation_energy_eV_per_atom": -0.497, "structure_is_by_analogy": true}, {"formula": "CaAu3Ga", "space_group": "Pa-3", "share_of_atoms": 0.357, "formation_energy_eV_per_atom": -0.614, "structure_is_from": "the Materials Project"}, {"formula": "AuZn", "space_group": "P2_13", "share_of_atoms": 0.143, "formation_energy_eV_per_atom": -0.232, "structure_is_by_analogy": true}], "energy_above_that_mixture_meV_per_atom": 18}, "notes_on_the_results": {"notes": ["The AuZn in the mixture lies 10 meV per atom below a measured form, which is in space group Pm-3m (COD 1510322).", "No lower state came from starting with parallel spins."]}, "run_times": {"relaxation_and_ground_state": ["The learned potential PET-MAD, first guess at the structure, which DFT may not use (14 atoms): 11 s on 4 vCPUs (Intel Xeon).", "r²SCAN single point, 2 runs (14 atoms): 34 s (144 k-points, light settings) and 35 s (48 k-points, spin-polarised) on 4 vCPUs (Intel Xeon).", "r²SCAN single point, 3 runs (14 atoms): from 16 s (144 k-points, spin-polarised, light settings) to 72 s (384 k-points) on 16 vCPUs (Intel Xeon), summing to 1.8 min.", "r²SCAN relaxation (14 atoms, 180 k-points, 6 steps): 31 s on 16 vCPUs (Intel Xeon).", "r²SCAN single point with band energies (14 atoms, 180 k-points, bands at 210 k-points): 43 s on 16 vCPUs (Intel Xeon).", "r²SCAN single point with density of states (14 atoms, 81 k-points, 648-point k-mesh for the density of states): 61 s on 16 vCPUs (Intel Xeon).", "r²SCAN+SOC single point with density of states (14 atoms, 81 k-points, 648-point k-mesh for the density of states): 99 s on 16 vCPUs (Intel Xeon).", "Together these used 96 vCPU-minutes."]}}